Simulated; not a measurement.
{"formula": "Sc3InS6", "space_group": "R3", "property": "point defect", "of": {"defect": "N on S's site", "site": ["S", "9b", 0.0015, 0.69, 0.5972]}, "method": {"name": "r²SCAN supercell at one k-point, searched from several starting structures in PBEsol, corrected for its size, and set against HSE06's band edges", "program": "VASP 6.6.1, with our DFT code for the band edges and the permittivity, and pydefect 0.10.1 for the correction", "known_error": "Twenty-four acceptors' levels were 0.26 eV from measured ones on average, and mostly too deep; formation energies were 0.5 eV off for Schottky and Frenkel pairs, nearly all in halides, and a like calculation of neutral oxygen vacancies was 0.8 eV off."}, "notes": ["N₂ is taken as no richer than at 1000 K and 1 bar, and all else is at 0 K.", "The remaining notes are on the crystal's structure and ground state.", "The gap in r²SCAN is typically 20 to 30% too narrow, by our tests."], "caution": "Some of these results are doubtful; see the notes after them.", "values": {"host_band_gap_eV": 2.4, "stable_charges": [3, 1, -1], "further_charges_may_be_stable": true, "transition_levels": [{"charges": "+3/+1", "above_valence_band_eV": 0.35, "below_conduction_band_eV": 2.05}, {"charges": "+1/-1", "above_valence_band_eV": 0.46, "below_conduction_band_eV": 1.94}], "formation_energy_with_fermi_level_at_valence_band_top_eV": {"+3": 1.6, "+2": 2.02, "+1": 2.3, "-1": 3.22}, "formation_energy_with_fermi_level_in_mid_gap_eV": 2.02, "growth_for_these_energies": {"favours_the_defect": "most", "chemical_potentials_from_elements_at_0_K_eV": {"N": -1.03, "S": -1.03}, "in_equilibrium_with": ["the phases into which the crystal would decompose, in its place", "N₂ gas at 1000 K and 1 bar", "solid In₂S₃ from the Materials Project", "solid InS from the Materials Project"]}}, "structure": {"cell": {"a": 6.495, "c": 17.626}, "sites": [["Sc", "3a", 0, 0, 0], ["Sc", "3a", 0, 0, 0.1958], ["Sc", "3a", 0, 0, 0.5049], ["In", "3a", 0, 0, 0.7017], ["S", "9b", 0.0015, 0.69, 0.5972], ["S", "9b", 0.0107, 0.3102, 0.0975]], "relaxed_in": "r²SCAN", "starting_structure": "a calculated one from the Alexandria database"}, "ground_state": {"method": "r²SCAN", "program": "our DFT code", "energy_above_hull_meV_per_atom": 45, "magnetic_order": "none"}, "notes_on_the_results": {"notes": ["Charges from +3 to −1 were calculated, in a supercell of 50 atoms whose images lie 9.5 Å apart. There, at one mean-value k-point, away from Γ, VASP relaxed 19 defect structures with PBEsol, and then, with r²SCAN, the best at each charge that the defect held. A relaxation stops, often at its first step in the second functional, once it is predicted to gain under 4 meV more in the first or 8 meV in the second, and that gain is counted. One that runs out of steps may have up to 50 meV left. The size correction (after Kumagai and Oba) uses a static permittivity of 20 to 23 by axis. Of two sites it is on the one that is lowest at a charge of −1, by 0.12 eV in PBEsol. Its other charges were started only there, and on another site its levels may differ.", "Aligned by the mean electrostatic potential, HSE06's valence-band top lies 0.33 eV below r²SCAN's, and its conduction-band bottom 0.28 eV above r²SCAN's, whose gap is 1.80 eV with the supercell's settings. Unless it is said below, a deep level stays put while those edges move, so its depth changes by that edge's shift.", "The level (+3/+1) takes more than one electron at once, but there the charge +2 lies 0.07 eV higher, so near that a negative U isn't shown. The level (+1/−1) takes more than one electron at once (negative U), and there the charge 0 lies 0.27 eV higher with its hole self-trapped (and its self-interaction taken out).", "At a charge of −1, it has 3 Sc at 2.02 to 2.06 Å, where S had 3 Sc at 2.55 to 2.59 Å and 1 In at 2.73 Å (of which 1 In is now 3.04 Å away). At a charge of +1, it has 1 S at 1.77 Å, 2 Sc at 2.22 to 2.25 Å and 1 In at 2.23 Å, where S had 3 Sc at 2.55 to 2.59 Å and 1 In at 2.73 Å (of which 1 Sc is now 4.29 Å away), and lies 1.5 Å off the site. At a charge of +3, it has 2 S at 1.77 to 1.80 Å, 1 In at 2.18 Å and 1 Sc at 2.44 Å, where S had 3 Sc at 2.55 to 2.59 Å and 1 In at 2.73 Å (of which 2 Sc are now 3.51 to 5.02 Å away), and lies 2.2 Å off the site.", "These energies put the crystal 45 meV per atom above its competing phases of other formulas, so it is taken as level with them, which narrows the chemical potentials' range or fixes them.", "The following capture's numbers are only for information, and aren't settled, since one of its two states is never stable. At a charge of 0 the defect can capture an electron from the conduction-band bottom, which frees 2.21 eV. The atoms then move, by 2.9 amu^½ Å in mass-weighted distance, and give 0.57 eV to phonons, so the emission peaks at 1.65 eV. Of that relaxation, 0.17 eV is the correction for the cell's size, mostly for the ions' polarisation beyond it. The motion and its forces are only those within the cell. By the forces that set off that motion, the phonons' mean energy is 35 meV, and so the Huang–Rhys factor is 16. That makes the band 0.33 eV wide at half its height in the cold, and 0.43 eV at 300 K. The two states' parabolas cross 1.2 eV up, which is the classical barrier to capture without light. Any error in HSE06's gap passes into these energies. This capture is at the level (0/−1), 0.19 eV above the valence-band top and 2.21 eV below the conduction-band bottom. That isn't among the levels above, since the state at a charge of 0 misses being stable by 0.27 eV where it comes nearest. In that state the hole traps itself. 49% of its orbital is on one N, with 10% on one S and 15% in all on two Sc nearby. The N's 3 bonds to Sc, of 2.02 to 2.06 Å, lengthen by between 0.07 and 0.11 Å.", "With the Fermi level at the valence-band top, the formation energy is 3.03 eV at a charge of 0. By these runs that charge is never stable.", "At a charge of +3 it has moved so far that it is really an interstitial beside a vacancy. Only the nearest neighbours are listed, so longer bonds may be left out. HSE06 often makes so wide a gap too narrow, by a few tenths of an eV or, in the widest, by over 2 eV, so levels may lie further from one edge or both than is given, and one just inside the true gap may be missed. The edges' error also passes into the formation energies of charged states, and of those with a shallow or localised carrier."]}, "run_times": {"this_property": ["Our DFT code, r²SCAN single point (10 atoms, 50 k-points): 7 s on 4 vCPUs (Intel Xeon 6975P-C).", "Our DFT code, HSE06 single point with band energies (10 atoms, 50 k-points, bands at 2 k-points): 57 s on 16 vCPUs (AMD EPYC).", "Our DFT code, r²SCAN single point with band energies (10 atoms, 98 k-points, bands at 4 k-points): 12 s on 4 vCPUs (Intel Xeon Platinum 8259CL).", "Our DFT code, r²SCAN DFPT Γ-point phonons, permittivity and Born charges with their ground state (10 atoms, 81 k-points, further k-points of its own for the field's response): 5 s on one H100 GPU.", "pydefect, finite-size charge corrections, 29 runs: 2 to 5 s each on 4 vCPUs (AMD EPYC), summing to 80 s.", "Its runs, timed or not, include those on the perfect crystal, and any on an element, but not those behind its hull of competing phases."]}}